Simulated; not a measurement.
{"title": "Diffusion of Si through θ-TaN, by N vacancies", "series": ["Guests in θ-TaN, on the N site", "Si in conducting nitrides, on a non-metal's site"], "method": "Plane-wave PAW DFT in our DFT code, in a neutral periodic cell of the ideal crystal, of fixed size, at 0 K, with no zero-point energy or spin–orbit coupling. The learned potential PET-OMat-S 1.0 proposed starting structures, and gives none of the values. r²SCAN relaxed them with quicker settings: a 2×2×2 k-mesh, a smearing of 0.2 eV, coarser grids, larger cores for a host's late metals, and plane waves that fade out around 390 eV. r²SCAN's energies are single points at those structures, on a 6×6×6 mesh (interpolated from a coarser one) with that cutoff at 510 eV and a search for lower electronic and magnetic states, and are extrapolated from a smearing of 0.1 eV to none. PBEsol, RPBE and optB86b-vdW gave single points on the coarse mesh, with spin only where r²SCAN has moments and with those structures stretched to each one's own lattice, and take r²SCAN's correction for the mesh. HSE06 did likewise at r²SCAN's lattice, for r²SCAN's lowest form and highest saddle alone, though a hybrid on so coarse a mesh is unreliable in a conductor. Tantalum has 13 valence electrons.", "search": "The potential found 9 forms and tried 59 paths between them. r²SCAN then made 9 relaxations, screened the saddles that could matter by single points, and made 7 climbing-image elastic bands, from bent starts. No saddle's vibrations were calculated. The search allows one vacancy, within 5.2 Å of the guest, and at most one host atom on a wrong site, so it leaves out clusters of vacancies. This is diffusion through the perfect lattice, while in a real film grain boundaries are often much faster.", "definitions": "The migration barrier is the highest saddle of the lowest path found on which the guest can travel without end, over the defect's lowest form. The pair has to travel as a whole, so the vacancy must also get round the guest, or leave it and come back. A binding energy is positive where the two attract. The activation energies are the highest saddle over the lone guest on its site, with and without the cost of making the vacancy, and hold at low temperature while few guests are paired. But where a vacancy costs less than the binding energy, most guests on these sites are paired in equilibrium, so the one with equilibrium vacancies counts from the pair, and equals the migration barrier. Clusters aren't allowed for. A guest that prefers another sort of site has to pay that difference too. A removed host atom goes to a reservoir at either of two limits. Each is where the host meets that pure element (body-centred cubic Ta; N₂ gas) or, if that comes first, where the other element's vacancies cost nothing. Each method has its own limits, which are named as in r²SCAN. These are outer bounds, which ignore antisites, the host's other compounds and any that the guest would form. A relaxation volume is by how much the defect would swell the crystal at a fixed shape (which the bulk modulus also assumes), and directions are on the conventional cell's three axes.", "known_errors": "Against measurements, the main method's activation energies with equilibrium vacancies, taken at a pure element's chemical potential or midway between the two and not at these records' narrower limits, were 51% off on average (2.25 eV, and at worst 101% too high, for Mo in MoSi₂) for 10 cases in TiC, ZrC, NbC, NiAl, MoSi₂, TiSi₂, CoSi₂ and TiN, and 9 were too high. That misses our mark for the values. The other functionals erred alike. The cell's size and the search's limits explain a part. The rest, which wasn't tested, is probably that real samples are off stoichiometry, and diffuse by clusters of defects or along boundaries. So diffusion in a real film may be many decades faster. The barrier wasn't checked apart from the other terms. In tests, a final mesh 1.6 times as dense moved 9 barriers by 0.01 eV on average (0.4% of their size, and 0.03 eV at most), and 21 vacancies' formation energies by 0.03 eV on average (1.4% of their size, and 0.13 eV at most). Cells of twice the size moved 14 barriers by 0.09 eV on average (3.0% of their size, and 0.39 eV at most), and 12 vacancies' formation energies by 0.07 eV on average (2.3% of their size, and 0.29 eV at most). VASP in our DFT code's place moved 7 barriers by 0.01 eV on average (0.3% of their size, and 0.02 eV at most), and 4 vacancies' formation energies by 0.01 eV on average (0.3% of their size, and 0.02 eV at most). The search can miss a lower path or form. Of 53 routes that a test searched again, twice as hard and with other potentials, 4 ended with a saddle or a resting form over 0.1 eV lower, and 2 with one that much higher, by up to 23% of the barrier. Binding energies are less sure in proportion. The denser mesh moved 7 of them by 0.03 eV on average (9% of their size, and 0.06 eV at most), and the larger cells moved 10 by 0.04 eV (10%, and 0.14 eV at most).", "doubts": ["Some of these results are doubtful; see the notes after them."], "host": {"name": "θ-TaN", "structure": "WC type", "space_group": "P-6m2 (187)", "r²SCAN lattice constants, Å": [2.936, 2.936, 2.885], "r²SCAN bulk modulus, GPa": 357, "supercell": "128 sites, at least 11.54 Å from their images", "formation energy, eV per atom": {"r²SCAN": -1.33, "PBEsol": -1.33, "RPBE": -0.94, "optB86b-vdW": -1.33}, "r²SCAN mean Bader charges, e": {"Ta": 1.66, "N": -1.66}, "r²SCAN chemical potentials, in eV from the pure elements'": {"Ta-rich": {"Ta": 0.0, "N": -2.65}, "N-rich": {"Ta": -2.65, "N": 0.0}}}, "values": {"migration barrier, eV": {"r²SCAN": 4.67, "PBEsol": 4.14, "RPBE": 4.12, "optB86b-vdW": 4.21, "HSE06": 4.93}, "vacancy's formation energy, eV": {"against pure N": {"r²SCAN": 5.17, "PBEsol": 5.04, "RPBE": 4.18, "optB86b-vdW": 5.05}, "Ta-rich": {"r²SCAN": 2.52, "PBEsol": 2.37, "RPBE": 2.29, "optB86b-vdW": 2.38}, "N-rich": {"r²SCAN": 5.17, "PBEsol": 5.04, "RPBE": 4.18, "optB86b-vdW": 5.05}}, "activation energy with equilibrium vacancies, eV": {"Ta-rich": {"r²SCAN": 6.6, "PBEsol": 6.03, "RPBE": 5.93, "optB86b-vdW": 6.1}, "N-rich": {"r²SCAN": 9.25, "PBEsol": 8.7, "RPBE": 7.82, "optB86b-vdW": 8.77}}, "binding energy of the lowest pair, eV": {"r²SCAN": 0.6, "PBEsol": 0.49, "RPBE": 0.49, "optB86b-vdW": 0.5}, "activation energy at a fixed concentration of vacancies, eV": {"r²SCAN": 4.08, "PBEsol": 3.65, "RPBE": 3.64, "optB86b-vdW": 3.72}, "r²SCAN binding energy of a pair 5.09 Å apart, partly with the quicker settings, eV": 0.32, "the path's highest hop that moves the guest": {"in which": "the guest moves 2.82 Å", "its top over the lowest pair, eV": {"r²SCAN": 3.1, "PBEsol": 2.88, "RPBE": 2.9, "optB86b-vdW": 2.91}}, "directions": "That barrier is for travel within the (0 0 1) plane or any equivalent. A vacancy that goes further than 5.2 Å from the guest wasn't tried, and might open more directions at that barrier.", "migration barrier in all three dimensions (an upper bound), eV": {"r²SCAN": 7.49, "PBEsol": 7.19, "RPBE": 7.08, "optB86b-vdW": 7.16}, "agreement": "r²SCAN, PBEsol, RPBE and optB86b-vdW put the migration barrier from 4.12 to 4.67 eV, a spread of 12% of r²SCAN's value."}, "rates": {"about": "Each is log₁₀ of a rate in s⁻¹, as ν exp(−E/kT) with that functional's energy. ν is 24 THz, the frequency in a sine-shaped well of the limiting hop's r²SCAN height, length and mass. That leaves out the entropy and the number of equivalent hops, which can add two or more decades, and an error of 0.1 eV is 0.75 decades at 400 °C.", "one pair's passages over the highest saddle": {"100 °C": {"r²SCAN": -49.7, "PBEsol": -42.6, "RPBE": -42.3, "optB86b-vdW": -43.5}, "400 °C": {"r²SCAN": -21.6, "PBEsol": -17.6, "RPBE": -17.5, "optB86b-vdW": -18.2}, "800 °C": {"r²SCAN": -8.6, "PBEsol": -6.1, "RPBE": -6.0, "optB86b-vdW": -6.4}}}, "the lowest form, in r²SCAN": {"form": "The guest is on a site of N, 0.06 Å from its centre. Empty site: N (2.9 Å from the guest).", "guest's nearest atoms' distances, Å": {"Ta": [2.33, 2.33, 2.34, 2.34, 2.36, 2.36], "N": [2.94, 2.94, 2.94, 2.96, 3.0, 3.01, 3.03]}, "guest's Bader charge, e": -0.75, "guest's Bader volume, Å³": 13.0, "guest's moment, μB": 0.0, "relaxation volume, Å³": 12.0, "atoms around the guest (x y z from it, Å)": "Ta -0.03 -1.75 1.54; Ta -0.03 -1.75 -1.54; Ta 1.53 0.94 1.50; Ta 1.53 0.94 -1.50; Ta -1.56 0.94 1.50; Ta -1.56 0.94 -1.50; N -1.49 -2.53 0.00; N -0.02 0.05 2.94; N -0.02 0.05 -2.94; N 2.96 0.06 0.00; N -3.00 0.06 0.00; N 1.48 2.62 0.00; N -1.52 2.62 0.00"}, "the highest saddle, in r²SCAN": {"on a hop in which": "an atom of N moves 1.66 Å", "that atom's nearest atoms' distances, Å": {"Ta": [2.01, 2.14, 2.14, 2.37, 2.49], "Si": [2.04]}, "guest's nearest atoms' distances, Å": {"N": [2.04], "Ta": [2.32, 2.32, 2.35, 2.36, 2.36, 2.39]}, "guest's Bader charge, e": -0.34, "guest's Bader volume, Å³": 11.4, "guest's moment, μB": 0.0, "relaxation volume, Å³": 13.6, "atoms around the guest (x y z from it, Å)": "N 0.31 2.01 0.19; Ta 0.03 -1.77 -1.50; Ta 0.04 -1.75 1.53; Ta -1.53 0.92 -1.53; Ta -1.54 0.97 1.50; Ta 1.57 0.94 -1.50; Ta 1.60 0.92 1.51; N -1.44 -2.54 0.02; N 0.03 0.03 -2.94; N -2.94 0.06 0.01; N 0.04 0.05 2.95; N 1.50 -2.55 0.02; N 2.99 0.06 0.02"}, "path": {"about": "Energies here are r²SCAN's with the quicker settings, over form A, which is the lowest with the final ones. These hops can be repeated without end, and each round advances the guest by 2.54 Å along [1 2 0] on average.", "forms": {"A": {"energy, eV": 0.0, "form": "The guest is on a site of N, 0.06 Å from its centre. Empty site: N (2.9 Å from the guest)."}, "B": {"energy, eV": 4.48, "form": "The guest is on a site of N, 0.08 Å from its centre. Empty or shared sites: N (3.0 Å from the guest), N (3.0 Å from the guest). An atom of N lies off the sites, 1.93 Å from the guest."}}, "hops": [{"from": "A", "to": "B", "in which": "an atom of N moves 1.66 Å", "top, eV": 4.62}, {"from": "B", "to": "A", "in which": "an atom of N moves 1.66 Å", "top, eV": 4.62}, {"from": "A", "to": "A", "in which": "an atom of N moves 2.94 Å", "top, eV": 4.35}, {"from": "A", "to": "A", "in which": "the guest moves 2.82 Å", "top, eV": 3.03}]}, "notes_on_the_results": {"doubts": ["In r²SCAN the guest and a vacancy on the N sites still attract by 0.32 eV when 5.09 Å apart. If that comes from the cell's size, that site's solution, binding and activation energies are off by up to as much."]}, "run_times": ["r²SCAN relaxation of the perfect supercell, in our DFT code (128 atoms): 56 s on 16 vCPUs (AMD EPYC).", "r²SCAN single points at the full cutoff, on the fine mesh with a search for lower electronic states, and on the coarse mesh, in our DFT code, 10 runs (127 to 128 atoms): 532 to 2,723 s each on 16 vCPUs (AMD EPYC).", "single points in PBEsol, RPBE, optB86b-vdW, in our DFT code, 4 runs (127 to 128 atoms): 117 to 4,563 s each on 8 vCPUs (AMD EPYC).", "relaxations of a reference crystal or molecule in each functional, in our DFT code, 8 runs (1 to 8 atoms): 5 to 23 s each on 8 vCPUs (AMD EPYC).", "a search for forms and paths with the learned potential PET-OMat-S 1.0, which only proposes structures (127 atoms): 1,105 s on 8 vCPUs (AMD EPYC).", "a stretch of the search for the lowest path, which is many r²SCAN relaxations and elastic bands, in our DFT code, 2 runs (127 atoms): 819 to 2,727 s each on 16 vCPUs (AMD EPYC).", "single points in HSE06, in our DFT code (127 atoms): 56 s on one H200.", "a search for single sites' forms with the learned potential PET-OMat-S 1.0, which only proposes structures, 2 runs (127 to 128 atoms): 61 to 379 s each on 4 vCPUs (AMD EPYC).", "r²SCAN relaxations of one site, in our DFT code, 2 runs (127 to 128 atoms): 54 to 103 s each on 8 vCPUs (AMD EPYC)."]}